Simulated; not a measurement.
{"formula": "W2CoIr9", "space_group": "P4/mmm", "property": "plasma frequency and Fermi velocity", "method": {"name": "r²SCAN", "program": "The DFT code and BoltzTraP2 26.3.1", "known_error": "In our tests on 28 metals, its plasma frequencies missed the measured ones by 13% in the median and were mostly too high, most of all in the magnets Fe and FeSn, at 1.7 and 2.6 times the measured."}, "notes": ["These are the figures of the magnetic order that is given, and can change much with that order.", "The remaining notes are on the crystal's structure and ground state.", "r²SCAN puts the magnetic metals Cr, Fe and Co too low in energy beside many of their compounds, so one that has been made can seem unstable, most of all where that element is among its competing phases.", "r²SCAN can give a metal moments that are too large, or that the real one lacks, and can choose the wrong order."], "caution": "Some of these results are doubtful; see the notes after them.", "structure": {"cell": {"a": 3.853, "c": 11.514}, "sites": [["W", "2g", 0, 0, 0.3258], ["Co", "1a", 0, 0, 0], ["Ir", "1c", 0.5, 0.5, 0], ["Ir", "2e", 0, 0.5, 0.5], ["Ir", "2h", 0.5, 0.5, 0.3338], ["Ir", "4i", 0, 0.5, 0.1679]], "relaxed_in": "r²SCAN", "starting_structure": "a calculated one from the Alexandria database"}, "values": {"plasma_frequency_eV": null, "rms_fermi_velocity_1e5_m_per_s": null, "resistivity_times_mean_free_path_1e-16_ohm_m2": null}, "ground_state": {"method": "r²SCAN", "program": "dft", "energy_above_hull_meV_per_atom": 12, "magnetic_order": "antiferromagnetic"}, "notes_on_the_results": {"notes": ["The sums over the Fermi surface are at 300 K, without spin–orbit coupling. The plasma frequency is Drude's, unscreened. All electrons are taken to have one mean free path λ, which isn't calculated. Correlations that make electrons heavier are left out. The figures below failed a check, so they are only a guide, and aren't given as values.", "The plasma frequency is 3.89 eV in the ab plane and 3.47 along c, with a root mean square of 3.76. The root-mean-square velocity is 4.07 × 10⁵ m/s. On their own k-mesh, these sums have 0.46 states per eV and atom at the Fermi level.", "The resistivity times λ is 15.0 × 10⁻¹⁶ Ω m² in the ab plane and 19.8 along c, with a harmonic mean of 16.4.", "These figures fail our check of the slopes at some points, where the interpolated ones are about 9% too shallow."]}, "run_times": {"this_property": ["r²SCAN single point with band energies, 102 runs (24 atoms, 270 k-points, spin-polarised): from 57 s (bands at 50 k-points) to 7.9 min (bands at 255 k-points) on 16 vCPUs, summing to 6.7 h.", "BoltzTraP2, band interpolation and Boltzmann transport, 5 runs (24 atoms): from 5 s (30 bands, 50 irreducible k-points) to 46 s (36 bands, 1,890 irreducible k-points) on 4 vCPUs (AMD EPYC), summing to 76 s.", "BoltzTraP2, band interpolation and Boltzmann transport, 2 runs (24 atoms, 36 bands): 2.2 min (5,112 irreducible k-points) and 13 min (14,076 irreducible k-points) on 32 vCPUs.", "Together these used 115 vCPU-hours."]}}